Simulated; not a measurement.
{"formula": "Cs2HgPuBr6", "space_group": "Pmmn", "property": "electric field gradients and quadrupole couplings", "method": {"name": "r²SCAN+U (U = 1 eV on Pu)", "program": "dft", "known_error": "These runs use the DFT code's usual PAW data, as the ground state did."}, "notes": ["The gradients are for atoms at rest. Vzz is the tensor's principal value of largest size. A coupling is the size of eQVzz/h, for the isotope's tabulated quadrupole moment Q (Stone, IAEA, INDC(NDS)-0833, 2021). A site's number counts its element's sites in the structure's order.", "Spin–orbit coupling is left out, which can move the gradients at and beside Hg and Pu. In our tests it moved some heavy elements' by next to nothing, and Bi's in Bi₂Se₃ by over half.", "We haven't compared a gradient at Hg with measurement, so the known error doesn't cover it.", "The gradients are those of the magnetic state, whose order, uneven filling of the orbitals or slight distortion can give a site a gradient or an asymmetry that the structure's symmetry forbids. Where it makes a site's atoms differ, the largest is given. An NQR line leaves out the hyperfine field of that order, which would split it.", "The remaining notes are on the crystal's structure and ground state.", "r²SCAN+U can choose the wrong magnetic order, or give one to a crystal that really has none."], "caution": "Some of these results are doubtful; see the notes after them.", "values": {"sites": {"Cs": {"Vzz_1e21_V_per_m2": 3.09, "asymmetry": 0.75, "isotope": "133Cs", "quadrupole_coupling_size_MHz": 0.256, "highest_NQR_line_MHz": 0.052}, "Hg": {"Vzz_1e21_V_per_m2": 3.07, "asymmetry": 0.59, "Vzz_axis": "along a", "isotope": "201Hg", "quadrupole_coupling_size_MHz": 28.7, "highest_NQR_line_MHz": 15.2}, "Pu": {"Vzz_1e21_V_per_m2": null}, "Br1": {"Vzz_1e21_V_per_m2": 7.47, "asymmetry": 0.83, "isotope": "79Br", "quadrupole_coupling_size_MHz": 55.8, "highest_NQR_line_MHz": 30.9}, "Br2": {"Vzz_1e21_V_per_m2": 13.4, "asymmetry": 0.07, "isotope": "79Br", "quadrupole_coupling_size_MHz": 99.8, "highest_NQR_line_MHz": 50.0}, "Br3": {"Vzz_1e21_V_per_m2": 11.4, "asymmetry": 0.08, "isotope": "79Br", "quadrupole_coupling_size_MHz": 84.8, "highest_NQR_line_MHz": 42.4}}}, "structure": {"origin_choice": 2, "cell": {"a": 7.917, "b": 11.912, "c": 9.968}, "sites": [["Cs", "4e", 0.25, 0.0231, 0.1853], ["Hg", "2a", 0.25, 0.25, 0.6679], ["Pu", "2b", 0.25, 0.75, 0.8196], ["Br", "4e", 0.25, 0.5166, 0.821], ["Br", "4f", 0.0065, 0.25, 0.3675], ["Br", "4f", 0.5026, 0.25, 0.9824]], "relaxed_in": "r²SCAN+U (U = 1 eV on Pu)", "starting_structure": "a calculated one from the Alexandria database"}, "ground_state": {"method": "r²SCAN+U", "program": "dft", "energy_above_hull_meV_per_atom": 129, "magnetic_order": "antiferromagnetic"}, "notes_on_the_results": {"notes": ["In 10²¹ V/m², Vzz comes out as −16.5 (asymmetry 0.44) at Pu. That isn't given as a value, since the f shell may be partly filled, and this calculation can't be relied on for which of its orbitals are filled.", "Where the asymmetry is near 1, Vzz's sign and axis say little.", "The remaining notes are on the crystal's structure and ground state.", "The ground state's moments on plutonium are the spins alone, without the orbital moments that spin–orbit coupling brings. The real moments on plutonium, and their order, may be quite different, or they may vanish.", "The electrons with a U may settle in several states, and this is the lowest that a search found in this cell.", "The ground state's band edges weren't searched for again with spin–orbit coupling, so its gap with that may be too wide."]}, "run_times": {"this_property": ["r²SCAN+U single point with electric field gradients (40 atoms, 24 k-points, spin-polarised): 2.1 min on 16 vCPUs (Intel Xeon)."]}}